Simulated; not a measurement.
{"formula": "K2VO(P2O7)", "space_group": "P4bm", "property": "dielectric response", "method": {"name": "r²SCAN+U (U = 1 eV on V) finite displacements for the vibrations and the Born charges, by forces and Berry phases, and HSE06 perturbation theory for the electronic permittivity, at 0 K, in its magnetic order", "program": "dft", "known_error": "In our tests of this method on magnetic insulators in which HSE06 gave a value, most of them with a U, the electronic permittivity was typically 5% from the measured one (12 crystals, whose mean errors reached 10%), and the static one typically 7% (15, many measured at room temperature, whose mean errors reached 21%)."}, "notes": ["Perturbation theory here doesn't take r²SCAN with spin, so the electronic permittivity is HSE06's, on the same structure.", "The indices and the reflectance, at normal incidence, hold well below the gap and above the vibrations, and the polarisability is by Clausius and Mossotti's relation. A single permittivity is a mean over directions, and the single index and the reflectance follow from the mean electronic permittivity. The principal indices are listed lowest first, and the birefringence is their spread.", "Tensors have x along a and y in the plane of a and b, and a Born tensor is that of the atom at its site's listed position, with a row for each direction of the field. An element's sites are numbered in the structure's order.", "The listed frequencies are harmonic, at Γ and transverse, with each degenerate set given once. Stability away from Γ wasn't calculated.", "The static permittivity is for a cell that keeps its shape, so it leaves out any part from a piezoelectric strain.", "The remaining notes are on the crystal's structure and ground state.", "r²SCAN+U can choose the wrong magnetic order, or give one to a crystal that really has none.", "A U can give moments to a compound with one d electron that really has none, as it does the metal SrVO₃, and VO₂, whose ions really pair."], "structure": {"cell": {"a": 8.323, "c": 5.365}, "sites": [["K", "4c", 0.1716, 0.6716, 0], ["V", "2a", 0, 0, 0.473], ["P", "4c", 0.3717, 0.8717, 0.4839], ["O", "2a", 0, 0, 0.7693], ["O", "2b", 0.5, 0, 0.3721], ["O", "4c", 0.3738, 0.8738, 0.7611], ["O", "8d", 0.0757, 0.2138, 0.3619]], "relaxed_in": "r²SCAN+U (U = 1 eV on V)", "starting_structure": "a measured one from the Crystallography Open Database"}, "values": {"static_permittivity": 6.14, "electronic_permittivity": 2.51, "ionic_permittivity": 3.63, "refractive_index": 1.58, "principal_refractive_indices": [1.543, 1.604, 1.604], "birefringence": 0.061, "reflectance_below_the_gap": 0.051, "electronic_polarisability_Å3_per_formula_unit": 14.8, "static_permittivity_tensor": [[6.94, 0, 0], [0, 6.94, 0], [0, 0, 4.54]], "electronic_permittivity_tensor": [[2.57, 0, 0], [0, 2.57, 0], [0, 0, 2.38]], "born_charges_e": [{"site": "K", "mean": 1.22, "tensor": [[1.16, 0.05, 0.01], [0.05, 1.16, 0.01], [0.01, 0.01, 1.35]]}, {"site": "V", "mean": 3.28, "tensor": [[3.75, 0.04, 0], [-0.04, 3.75, 0], [0, 0, 2.35]]}, {"site": "P", "mean": 3.59, "tensor": [[4.07, -0.13, 0.08], [-0.13, 4.07, 0.08], [0.02, 0.02, 2.62]]}, {"site": "O1", "mean": -1.03, "tensor": [[-0.7, -0.01, 0], [0.01, -0.7, 0], [0, 0, -1.71]]}, {"site": "O2", "mean": -1.91, "tensor": [[-2.31, -1.25, 0], [-1.25, -2.31, 0], [0, 0, -1.1]]}, {"site": "O3", "mean": -1.36, "tensor": [[-1.22, 0, 0], [0, -1.22, 0], [-0.02, -0.02, -1.65]]}, {"site": "O4", "mean": -1.81, "tensor": [[-1.33, -0.72, -0.03], [-0.7, -3.05, -0.24], [-0.01, -0.05, -1.05]]}], "infrared_active_frequencies_cm-1": [79, 101, 115, 124, 133, 139, 145, 162, 173, 203, 207, 249, 250, 284, 316, 341, 379, 428, 499, 513, 573, 584, 620, 689, 895, 1021, 1032, 1040, 1071, 1196, 1226], "permittivity_that_each_adds": [0.86, 0.05, 0.07, 0.04, 0.01, 0.18, 0.46, 0.1, 0.04, 0.09, 0.0, 0.02, 0.05, 0.0, 0.02, 0.0, 0.68, 0.23, 0.01, 0.17, 0.01, 0.0, 0.03, 0.01, 0.21, 0.02, 0.02, 0.22, 0.0, 0.0, 0.05], "other_optical_frequencies_cm-1": [71, 81, 113, 114, 131, 137, 140, 166, 222, 223, 298, 381, 410, 464, 485, 507, 519, 615, 698, 1019, 1019, 1046, 1166, 1207], "highest_polar_longitudinal_frequency_cm-1": 1271}, "ground_state": {"method": "r²SCAN+U", "program": "dft", "energy_above_hull_meV_per_atom": 2, "magnetic_order": "antiferromagnetic"}, "notes_on_the_results": {"notes": ["Of the 3.63 that the ions add to the mean permittivity, 0.86 comes from the vibration at 79 cm⁻¹ (kinetic energy 56% K and 33% O), 0.68 from that at 379 cm⁻¹ (52% O and 47% V) and 0.46 from that at 145 cm⁻¹ (74% K, 13% O and 11% V). The polar vibrations' mean frequency, weighted by what each adds and taken over inverse squares, is 135 cm⁻¹.", "The lowest optical vibration's kinetic energy is 96% K, and the highest one's 57% O and 43% P.", "For comparison, the crystal was relaxed again and calculated wholly in PBEsol, with a U of 2.4 eV on V. Its volume there is 0.5% larger. Its gap on the k-mesh is then 2.53 eV. That gives a mean electronic permittivity of 2.72 and a static one of 6.96, with the lowest vibration at 63 cm⁻¹. That relaxation, and any run in PBEsol with phonons or Berry phases, count in this record's times, but not in its values."]}, "run_times": {"this_property": ["r²SCAN+U finite-difference Γ-point phonons with their ground state (26 atoms, 54 k-points, spin-polarised): 5.7 min on 16 vCPUs (AMD EPYC).", "r²SCAN+U single point with Berry-phase polarisation, 28 runs (26 atoms, 96 k-points, spin-polarised): 12 s to 1.7 min each on 16 vCPUs, summing to 27 min.", "HSE06 single point (26 atoms, 16 k-points, spin-polarised): 4.1 min on 16 vCPUs (Intel Xeon).", "HSE06 DFPT permittivity and Born charges with their ground state (26 atoms, 16 k-points, further k-points of its own for the field's response, spin-polarised): 6.8 min on 32 vCPUs (Intel Xeon).", "PBEsol+U single point, 2 runs (26 atoms, 24 k-points, spin-polarised): 18 s each on 4 vCPUs (AMD EPYC).", "PBEsol+U single point (26 atoms, 175 k-points, spin-polarised): 24 s on 16 vCPUs (AMD EPYC).", "PBEsol+U search for the lowest filling of the orbitals (26 atoms, 8 k-points, spin-polarised, light settings): 12 s on 4 vCPUs (AMD EPYC).", "PBEsol+U relaxation (26 atoms, 24 k-points, spin-polarised, 7 steps): 25 s on 16 vCPUs (AMD EPYC).", "PBEsol+U single point with band energies, 2 runs (26 atoms, 175 k-points, spin-polarised): 26 s (bands at 12 k-points) and 37 s (bands at 43 k-points) on 16 vCPUs (AMD EPYC).", "PBEsol+U DFPT Γ-point phonons, permittivity and Born charges with their ground state (26 atoms, 54 k-points, further k-points of its own for the field's response, spin-polarised): 3.1 min on 16 vCPUs (Intel Xeon).", "Together these used 15 vCPU-hours."]}}